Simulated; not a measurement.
{"formula": "Ba2LaReO6", "space_group": "Fm-3m", "property": "optical response and colour of a metal", "method": {"name": "r²SCAN", "program": "dft", "known_error": "In our tests on 21 metals, its reflectance near 633 nm missed the measured one by 4 percentage points in the median, but by 19 to 28 in copper, TiN and AuAl₂, and in an earlier test by 38 in VN."}, "notes": ["The spectrum is that of independent particles, without local fields or spin–orbit coupling. The free electrons' damping isn't calculated, but taken as 0.1 eV. The transitions between bands are smeared by 0.1 eV, and their lifetimes, which would smooth peaks and dips, are left out.", "A reflectance is a flat surface's at normal incidence, and the colour is that of its mirror reflection in daylight. They and ε are means over polarisations. The film is free-standing and has that mean ε, and the sunlight is AM1.5G. The sphere is far smaller than the wavelength, and a value for a range is a mean over photon energy.", "These are the figures of the magnetic order that is given, and can change much with that order. The plasma energy and colour can be far off if the moments are false. r²SCAN misplaces the f levels of La, so the transitions from or to them are unreliable.", "The lowest plasmon is taken as the first energy at which ε₁ rises through zero with an ε₂ under 2, or under 5 if that zero is sharp. The strongest peak of energy loss can lie far higher.", "The remaining notes are on the crystal's structure and ground state.", "A real form can lie above another if it is made at high pressure or temperature. DFT can also misrank two forms, as r²SCAN puts rutile above anatase, and hcp Co above bcc.", "Without a U, r²SCAN can turn an insulating oxide or halide with moments into a metal.", "The magnetic orders were compared without spin–orbit coupling, which is strong on Re, and can change which is lowest.", "r²SCAN can give a metal moments that are too large, or that the real one lacks, and can choose the wrong order."], "caution": "The crystal's structure or ground state is in some doubt; see the notes after the results.", "structure": {"cell": {"a": 8.617}, "sites": [["Ba", "8c", 0.25, 0.25, 0.25], ["La", "4a", 0, 0, 0], ["Re", "4b", 0.5, 0.5, 0.5], ["O", "24e", 0.2727, 0, 0]], "relaxed_in": "r²SCAN", "starting_structure": "a calculated one from the Materials Project"}, "values": {"unscreened_plasma_energy_of_free_electrons_eV": 1.84, "lowest_plasmon_eV": 0.89, "interband_onset_eV": null, "width_of_clear_window_above_plasmon_eV": 2.49, "reflectance_percent": {"450 nm": 17, "550 nm": 14, "633 nm": 12, "650 nm": 12}, "permittivity_at_633_nm": {"ε1": 4.3, "ε2": 0.04}, "interband_ε2": {"0.5 eV": 0.4, "0.75 eV": 0.1, "1 eV": 0.02, "1.25 eV": 0.0, "1.5 eV": 0.0, "2 eV": 0.0, "3 eV": 0.48, "5 eV": 4.7}, "colour_CIELAB": {"L*": 44, "a*": 0, "b*": -7, "C*": 7}, "sunlight_absorbed_by_an_opaque_piece_percent": 83, "daylight_through_a_10_nm_film_percent": 95, "absorption_of_a_small_sphere_in_water_um2_per_um3": {"400 to 700 nm": 0.39, "700 to 1350 nm": 0.75}, "mean_interband_ε2_from_800_to_2500_nm": 0.07}, "ground_state": {"method": "r²SCAN", "program": "dft", "energy_above_hull_meV_per_atom": 41, "magnetic_order": "ferromagnetic", "kind_of_order_is_decided_in_this_method": false}, "notes_on_the_results": {"notes": ["With the transitions between bands, the lowest plasmon lies at 0.89 eV, where the mean ε₁ rises through zero and ε₂, with the free electrons' part, is 0.52.", "Up to 8 eV, the mean ε₂ of the transitions between bands has a local peak of 5.6 at 4.8 eV. It is already over 1 at 0.3 eV, the lowest energy that is looked at, so no onset is given. But it falls under 1 higher up. Counting only energies below 5 eV, it stays there longest from 0.39 eV, and that stretch ends at 3.38 eV. It stays under 1 from the plasmon up to 3.38 eV, which is a clear window of 2.49 eV.", "Between 0.5 and 5 eV, a small sphere of it in water absorbs with its most prominent peak at 0.68 eV, where its cross-section for each volume is 61 μm² per μm³ and ε is −3.4 + 1.2i. The sphere's plasmon needs ε₁ near −3.5 and a small ε₂.", "The remaining notes are on the crystal's structure and ground state.", "Another structure of this formula, one built by analogy with a form of Ba₂ErReO₆, in space group C2/m, lies 11 meV per atom below the crystal.", "The magnetic order is undecided, since the lowest states are too close to rank with confidence.", "The Re ions lie on a symmetry axis and, by a rough count from the net moment, may have their d level partly filled. Uniform strains that split it led to no clearly lower state, but no run started from a Jahn–Teller distortion that alternates from ion to ion. So r²SCAN could have missed a gap that needs such a distortion, or an order of the orbitals or charges."]}, "run_times": {"this_property": ["r²SCAN single point with independent-particle optics (10 atoms, 8×8×8 k-mesh, 76 empty bands, spin-polarised): 36 min on 4 vCPUs (AMD EPYC)."]}}